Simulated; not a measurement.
{"formula": "RbLuGeSe3", "space_group": "P2_1/m", "property": "Bader charges", "method": {"name": "r²SCAN+rVV10, with Bader's analysis of the density", "program": "our DFT code", "known_error": "In our tests on over 100 crystals, our DFT code's and VASP's mean charges of an element differed by 0.01 e in the median, and by about 0.3 e at most, in perchlorates, where our DFT code's match a calculation with all the electrons."}, "notes": ["Sites are numbered by element in the order of the structure's list, and are given only where an element's atoms differ by 0.05 e or more.", "A Bader charge is not an oxidation state: in a salt it's usually smaller, and in an alloy it also counts how the atoms share the space.", "Our own script averages the atoms' charges, and gives any maximum of the density on a bond between two like atoms of a non-metal or metalloid to those atoms.", "The remaining notes are on the crystal's structure and ground state.", "The gap in r²SCAN+rVV10 is typically 20 to 30% too narrow, by our tests."], "values": {"mean_charges_e": {"Rb": 0.81, "Lu": 1.91, "Ge": 0.57, "Se": -1.1}, "charges_of_unlike_sites_e": {"Se1": -1.06, "Se2": -1.32, "Se3": -0.92}, "mean_basin_volumes_Å3": {"Rb": 28.0, "Lu": 14.3, "Ge": 19.2, "Se": 36.4}}, "structure": {"cell": {"a": 8.697, "b": 3.968, "c": 10.98, "beta": 110.93}, "sites": [["Rb", "2e", 0.2295, 0.25, 0.2765], ["Lu", "2e", 0.6313, 0.25, 0.1558], ["Ge", "2e", 0.1269, 0.25, 0.5569], ["Se", "2e", 0.121, 0.25, 0.7777], ["Se", "2e", 0.6062, 0.25, 0.898], ["Se", "2e", 0.6677, 0.25, 0.4228]], "relaxed_in": "r²SCAN+rVV10", "starting_structure": "a calculated one from the Open Quantum Materials Database"}, "ground_state": {"method": "r²SCAN+rVV10", "program": "our DFT code", "energy_above_hull_meV_per_atom": 5, "magnetic_order": "none"}, "notes_on_the_results": {"notes": ["The basins leave out 3% of the cell, where the density is under 0.001 electrons per bohr³."]}, "run_times": {"this_property": ["Our DFT code, r²SCAN+rVV10 single point with Bader charges (12 atoms, 120 k-points): 24 s on 16 vCPUs (Intel Xeon)."]}}